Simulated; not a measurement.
{"material": "Ag(111) on Bi₂O₃(010) (bismite structure)", "family": "metal films on oxides and halides", "design": {"metal": "Ag(111)", "substrate": "Bi2O3(010)"}, "interface": "Ag(111) on Bi₂O₃(010) (bismite structure)", "metal_structure": "fcc", "model": "A clean film on a clean face, at 0 K. It is strained to a common cell with at least six of its atoms to a layer, and never to a smaller one or a multiple of that, even where the two lattices match, so it usually meets the face at many different sites. The work of adhesion is the work to part them, or twice the metal's surface energy if that is less. The contact angle follows from it by the Young–Dupré equation.", "method": "r²SCAN+rVV10 with PAW at 450 eV, in the DFT code. The learned potential PET-MAD searched for the face's reconstruction and the film's placing, and DFT relaxed the lowest that it found, with the ceramic's lower half held and the film's outer layers rigid. There is no dipole correction. Each material's crystal and surface energy, and an insulator's band edges, were calculated once beforehand, and aren't among this design's timed runs.", "check_against_measurements": {"summary": "The work of adhesion was compared with published wetting, mostly read at second hand (Harding 1970, Ogino 1973, Li 1992, Gladkikh 2015, and others). Nearly all is of liquid drops, whose works were divided by 0.78, the median ratio of the liquids' measured tensions to the calculated surface energies. On 46 pairs, changes were 0.73 J/m² off, against 0.84 for predicting none, but changes of substrate alone were no better than predicting none, and Fe, Co and Ni on silica came out about 1 J/m² too low. So the least change is supported only for a change of metal. A single contact angle, fitted to all pairs, does better, at 0.60. Pairs that reacted in the laboratory were left out, though some are allowed here, such as Ti on MgO. The angle was not scored, and the height and the barrier are unchecked. Three pairs that were found later, on Y₂O₃ and BaTiO₃, were missed by 0.4 to 0.6 J/m², and leave those figures nearly as they are. Only 16 of the listed crystals were compared, so the rest are unchecked, as are films of Sb, Bi and compounds.", "properties": {"work of adhesion": {"bar": "missed, with an error in a change of 0.73 J/m² where at most 0.45 was allowed, and 73% of signs right where 80% were needed", "least_change_taken_as_resolved": "0.8 J/m²"}}, "failed": {"a work of adhesion's change between two substrates": "an error in a change of 0.68 J/m², against a bar of 0.45 and 0.60 for predicting no change"}}, "known_limit": "The work to part is the strained film's, while the metal's surface energy is the unstrained one. The contact angle, the cap on the work of adhesion and any interface energy therefore mix the two, and may be biased where the strain changes the film's area by over 5%, as it does in this cell. The size of that bias wasn't calculated.", "warnings": ["There is no spin–orbit coupling, which weakens the bonds of metallic bismuth, and lowers the conduction edge of a compound of lead or bismuth."], "work_of_adhesion_J_per_m2": 0.55, "work_to_part_J_per_m2": 0.55, "work_to_part_before_sides_relax_J_per_m2": 0.63, "work_to_part_by_PET_MAD_J_per_m2": 0.29, "given_back_as_sides_relax_J_per_m2": {"film": 0.04, "ceramic": 0.04}, "contact_angle_degrees": 124, "metal_surface_energy_J_per_m2": 1.24, "ceramic_surface_energy_mean_of_both_faces_J_per_m2": 0.48, "first_layer_above_highest_ceramic_atom_angstrom": 2.52, "first_layer_to_nearest_ceramic_atom": {"Ag–O": {"least_angstrom": 2.37, "mean_angstrom": 3.52, "film_atoms": 12, "film_atoms_near_the_least": 2, "near_means_within_angstrom": 0.35}, "Ag–Bi": {"least_angstrom": 2.95, "mean_angstrom": 3.65, "film_atoms": 12, "film_atoms_near_the_least": 3, "near_means_within_angstrom": 0.35}}, "in_the_top_angstrom_of_a_cell_of_the_bare_face": "1 O and 1 Bi", "area_angstrom2": 80.5, "film_principal_strains": [0.0012, -0.0685], "angle_as_laid_between_film_shortest_in_plane_bond_and_face_shortest_repeat_degrees": 25.1, "k_mesh": [4, 3, 1], "electron_barrier_with_HSE06_edges_eV": 1.28, "ceramic_HSE06_gap_on_its_mesh_eV": 3.32, "barrier_range_over_the_middle_atoms_eV": 0.08, "barrier_definition": "The bulk's HSE06 conduction edge, lined up on the electrostatic potential at the slab's middle atoms, less the slab's r²SCAN+rVV10 Fermi level. The range is the span of those atoms' line-ups. That span is between single sites of a thin, relaxed slab, and isn't the mean's error. In 173 test designs the innermost atoms alone moved the mean by at most about 0.25 eV.", "bulk_HSE06_and_r2SCAN_edges_seconds_on_16_CPUs": 382, "crystals": ["Bi₂O₃ is indexed in P21/c, with a = 5.855 Å, b = 8.078 Å, c = 7.450 Å, β = 112.7°, as DFT relaxed it. It started from the Crystallography Open Database's entry 1526458, which PET-MAD relaxed first."], "structure_relaxed_by_PET_MAD": {"cell_angstrom": [[-5.191, -5.402, 0.0], [9.71, -5.402, 0.0], [0.0, 0.0, 36.254]], "elements": ["O", "O", "Bi", "Bi", "O", "O", "Bi", "Bi", "O", "O", "O", "O", "Bi", "Bi", "O", "O", "Bi", "Bi", "O", "O", "O", "O", "Bi", "Bi", "O", "O", "Bi", "Bi", "O", "O", "O", "O", "Bi", "Bi", "O", "O", "Bi", "Bi", "O", "O", "O", "O", "Bi", "Bi", "O", "O", "Bi", "Bi", "O", "O", "O", "O", "Bi", "Bi", "O", "O", "Bi", "Bi", "O", "O", "O", "O", "Bi", "Bi", "O", "O", "Bi", "Bi", "O", "O", "O", "O", "Bi", "Bi", "O", "O", "Bi", "Bi", "O", "O", "Ag", "Ag", "Ag", "Ag", "Ag", "Ag", "Ag", "Ag", "Ag", "Ag", "Ag", "Ag", "Ag", "Ag", "Ag", "Ag", "Ag", "Ag", "Ag", "Ag", "Ag", "Ag", "Ag", "Ag", "Ag", "Ag", "Ag", "Ag", "Ag", "Ag", "Ag", "Ag", "Ag", "Ag", "Ag", "Ag", "Ag", "Ag", "Ag", "Ag", "Ag", "Ag", "Ag", "Ag", "Ag", "Ag", "Ag", "Ag"], "positions_angstrom": [[-0.952, -1.35, 5.5], [1.308, -6.751, 5.5], [7.141, -5.429, 5.571], [-0.309, -5.429, 5.571], [0.752, -3.904, 6.56], [3.011, -9.305, 6.56], [5.228, -8.331, 6.684], [2.968, -2.929, 6.684], [-2.055, -4.035, 6.834], [5.395, -4.035, 6.834], [6.574, -6.538, 7.316], [-0.876, -6.538, 7.316], [-0.563, -2.336, 7.325], [1.696, -7.738, 7.325], [3.871, -6.848, 7.411], [1.611, -1.447, 7.411], [-2.478, -5.247, 8.508], [4.972, -5.247, 8.508], [5.405, -9.269, 8.543], [3.145, -3.868, 8.543], [-0.54, -3.952, 9.518], [6.91, -3.952, 9.518], [1.177, -5.293, 9.622], [8.627, -5.293, 9.622], [7.51, -6.836, 10.712], [0.059, -6.836, 10.712], [5.326, -7.865, 10.757], [3.067, -2.463, 10.757], [2.857, -6.67, 10.879], [0.598, -1.268, 10.879], [1.664, -4.162, 11.366], [3.924, -9.563, 11.366], [-0.855, -2.944, 11.454], [1.404, -8.346, 11.454], [-3.024, -3.975, 11.466], [4.427, -3.975, 11.466], [3.322, -5.523, 12.61], [-4.128, -5.523, 12.61], [5.06, -6.896, 12.72], [-2.39, -6.896, 12.72], [-0.926, -1.484, 13.636], [1.334, -6.884, 13.631], [7.028, -5.519, 13.735], [-0.424, -5.523, 13.731], [0.697, -3.967, 14.856], [2.955, -9.366, 14.862], [5.118, -8.343, 14.891], [2.857, -2.945, 14.892], [-2.081, -4.151, 14.996], [5.37, -4.145, 14.993], [6.562, -6.662, 15.466], [-0.89, -6.664, 15.464], [-0.652, -2.452, 15.573], [1.606, -7.844, 15.574], [3.765, -6.828, 15.628], [1.504, -1.427, 15.624], [-2.566, -5.29, 16.725], [4.882, -5.275, 16.724], [5.418, -9.319, 16.857], [3.158, -3.906, 16.862], [-0.579, -3.937, 17.871], [6.864, -3.926, 17.852], [1.227, -5.279, 17.892], [8.67, -5.277, 17.844], [7.584, -6.859, 18.992], [0.147, -6.872, 19.02], [5.428, -7.738, 19.057], [3.185, -2.347, 19.095], [2.87, -6.616, 19.08], [0.6, -1.211, 19.036], [1.706, -4.085, 19.582], [3.948, -9.473, 19.53], [-0.769, -2.958, 19.73], [1.516, -8.381, 19.734], [-2.975, -3.903, 19.817], [4.497, -3.929, 19.834], [3.344, -5.423, 20.804], [-4.135, -5.411, 20.759], [5.023, -6.839, 20.984], [-2.438, -6.764, 20.968], [2.605, -14.686, 23.53], [5.161, -13.345, 23.489], [7.721, -12.008, 23.242], [5.036, -16.043, 23.476], [7.589, -14.696, 23.588], [10.136, -13.352, 23.496], [7.446, -17.427, 23.615], [10.036, -16.056, 23.529], [12.545, -14.709, 23.44], [9.89, -18.734, 23.027], [2.748, -12.005, 23.461], [5.269, -10.594, 23.686], [1.057, -14.781, 25.995], [3.592, -13.446, 25.968], [6.148, -12.097, 25.932], [3.462, -16.161, 25.891], [6.003, -14.8, 25.97], [8.555, -13.438, 25.945], [5.896, -17.502, 25.994], [8.448, -16.148, 25.996], [10.988, -14.799, 25.964], [8.36, -18.858, 25.886], [10.86, -17.51, 25.883], [3.68, -10.753, 26.0], [4.654, -9.45, 28.401], [2.002, -13.501, 28.401], [4.542, -12.151, 28.401], [7.081, -10.8, 28.401], [4.43, -14.852, 28.401], [6.969, -13.501, 28.401], [9.508, -12.151, 28.401], [6.857, -16.202, 28.401], [9.396, -14.852, 28.401], [11.936, -13.501, 28.401], [9.284, -17.552, 28.401], [11.824, -16.202, 28.401], [2.774, -14.852, 30.754], [5.313, -13.501, 30.754], [7.853, -12.151, 30.754], [5.201, -16.202, 30.754], [7.741, -14.852, 30.754], [10.28, -13.501, 30.754], [7.629, -17.552, 30.754], [10.168, -16.202, 30.754], [12.708, -14.852, 30.754], [10.056, -18.903, 30.754], [2.886, -12.151, 30.754], [5.425, -10.8, 30.754]]}, "structure_relaxed_by_DFT": {"cell_angstrom": [[-5.191, -5.402, 0.0], [9.71, -5.402, 0.0], [0.0, 0.0, 36.254]], "elements": ["O", "O", "Bi", "Bi", "O", "O", "Bi", "Bi", "O", "O", "O", "O", "Bi", "Bi", "O", "O", "Bi", "Bi", "O", "O", "O", "O", "Bi", "Bi", "O", "O", "Bi", "Bi", "O", "O", "O", "O", "Bi", "Bi", "O", "O", "Bi", "Bi", "O", "O", "O", "O", "Bi", "Bi", "O", "O", "Bi", "Bi", "O", "O", "O", "O", "Bi", "Bi", "O", "O", "Bi", "Bi", "O", "O", "O", "O", "Bi", "Bi", "O", "O", "Bi", "Bi", "O", "O", "O", "O", "Bi", "Bi", "O", "O", "Bi", "Bi", "O", "O", "Ag", "Ag", "Ag", "Ag", "Ag", "Ag", "Ag", "Ag", "Ag", "Ag", "Ag", "Ag", "Ag", "Ag", "Ag", "Ag", "Ag", "Ag", "Ag", "Ag", "Ag", "Ag", "Ag", "Ag", "Ag", "Ag", "Ag", "Ag", "Ag", "Ag", "Ag", "Ag", "Ag", "Ag", "Ag", "Ag", "Ag", "Ag", "Ag", "Ag", "Ag", "Ag", "Ag", "Ag", "Ag", "Ag", "Ag", "Ag"], "positions_angstrom": [[-0.952, -1.35, 5.5], [1.308, -6.751, 5.5], [7.141, -5.429, 5.571], [-0.309, -5.429, 5.571], [0.752, -3.904, 6.56], [3.011, -9.305, 6.56], [5.228, -8.331, 6.684], [2.968, -2.929, 6.684], [-2.055, -4.035, 6.834], [5.395, -4.035, 6.834], [6.574, -6.538, 7.316], [-0.876, -6.538, 7.316], [-0.563, -2.336, 7.325], [1.696, -7.738, 7.325], [3.871, -6.848, 7.411], [1.611, -1.447, 7.411], [-2.478, -5.247, 8.508], [4.972, -5.247, 8.508], [5.405, -9.269, 8.543], [3.145, -3.868, 8.543], [-0.54, -3.952, 9.518], [6.91, -3.952, 9.518], [1.177, -5.293, 9.622], [8.627, -5.293, 9.622], [7.51, -6.836, 10.712], [0.059, -6.836, 10.712], [5.326, -7.865, 10.757], [3.067, -2.463, 10.757], [2.857, -6.67, 10.879], [0.598, -1.268, 10.879], [1.664, -4.162, 11.366], [3.924, -9.563, 11.366], [-0.855, -2.944, 11.454], [1.404, -8.346, 11.454], [-3.024, -3.975, 11.466], [4.427, -3.975, 11.466], [3.322, -5.523, 12.61], [-4.128, -5.523, 12.61], [5.06, -6.896, 12.72], [-2.39, -6.896, 12.72], [-0.932, -1.507, 13.622], [1.329, -6.907, 13.618], [7.04, -5.527, 13.719], [-0.412, -5.529, 13.714], [0.7, -3.986, 14.852], [2.958, -9.384, 14.86], [5.123, -8.344, 14.86], [2.863, -2.945, 14.861], [-2.072, -4.169, 14.963], [5.378, -4.163, 14.961], [6.568, -6.668, 15.449], [-0.883, -6.67, 15.444], [-0.654, -2.474, 15.559], [1.603, -7.865, 15.56], [3.774, -6.83, 15.586], [1.514, -1.429, 15.58], [-2.569, -5.298, 16.702], [4.877, -5.284, 16.702], [5.434, -9.322, 16.808], [3.173, -3.909, 16.814], [-0.574, -3.937, 17.815], [6.868, -3.932, 17.807], [1.224, -5.288, 17.838], [8.661, -5.288, 17.796], [7.597, -6.86, 18.951], [0.158, -6.871, 18.974], [5.429, -7.765, 18.998], [3.181, -2.367, 19.042], [2.874, -6.628, 18.996], [0.601, -1.224, 18.968], [1.703, -4.097, 19.519], [3.954, -9.491, 19.474], [-0.76, -2.967, 19.68], [1.516, -8.383, 19.69], [-2.961, -3.94, 19.706], [4.504, -3.951, 19.747], [3.375, -5.456, 20.741], [-4.107, -5.428, 20.7], [5.016, -6.893, 20.92], [-2.446, -6.808, 20.912], [2.604, -14.707, 23.483], [5.152, -13.369, 23.478], [7.72, -12.027, 23.232], [5.044, -16.067, 23.456], [7.597, -14.717, 23.556], [10.142, -13.369, 23.45], [7.456, -17.437, 23.58], [10.035, -16.066, 23.507], [12.55, -14.725, 23.443], [9.895, -18.74, 23.05], [2.752, -12.018, 23.45], [5.273, -10.626, 23.62], [1.056, -14.78, 25.905], [3.586, -13.444, 25.905], [6.15, -12.097, 25.867], [3.459, -16.155, 25.837], [6.002, -14.797, 25.904], [8.56, -13.433, 25.874], [5.895, -17.498, 25.922], [8.446, -16.144, 25.929], [10.988, -14.794, 25.903], [8.363, -18.854, 25.839], [10.86, -17.505, 25.836], [3.684, -10.751, 25.922], [4.639, -9.422, 28.289], [1.988, -13.473, 28.289], [4.527, -12.122, 28.289], [7.066, -10.772, 28.289], [4.415, -14.823, 28.289], [6.954, -13.473, 28.289], [9.494, -12.122, 28.289], [6.842, -16.174, 28.289], [9.382, -14.823, 28.289], [11.921, -13.473, 28.289], [9.27, -17.524, 28.289], [11.809, -16.174, 28.289], [2.759, -14.823, 30.642], [5.299, -13.473, 30.642], [7.838, -12.122, 30.642], [5.187, -16.174, 30.642], [7.726, -14.823, 30.642], [10.266, -13.473, 30.642], [7.614, -17.524, 30.642], [10.154, -16.174, 30.642], [12.693, -14.823, 30.642], [10.042, -18.874, 30.642], [2.871, -12.122, 30.642], [5.411, -10.772, 30.642]]}, "run_times": ["search of a film's placings with PET-MAD (128 atoms): 74 s on 16 vCPUs (AMD EPYC).", "r²SCAN+rVV10 relaxation of a slab, 5 runs (48 to 128 atoms): 101 to 512 s each on 16 vCPUs (AMD EPYC, Intel Xeon).", "r²SCAN+rVV10 levels of a slab (128 atoms): 172 s on 16 vCPUs (AMD EPYC)."]}